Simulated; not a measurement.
{"formula": "NpOs2", "space_group": "Fd-3m", "property": "surface energy and work function", "of": {"face": "(1 0 0)", "termination": "half a plane of Np, with 2 Os at 0.95 Å beneath it as cut"}, "method": {"name": "r²SCAN on a slab", "program": "dft", "known_error": "In our r²SCAN tests on four faces of Fe and Ni, work functions were 0.25 to 1.0 eV too low, and Fe's mean surface energy matched measurement; other magnets' are untested."}, "notes": ["The slab was started in the crystal's magnetic order, and no other was tried at the face.", "Its f electrons can settle in other orbitals than the crystal's, which isn't checked directly. In our tests that moved a metal's surface energy by about 0.1 J/m², and made an oxide's far too high.", "The surface stress is rough: in our test on one face of a metal, it went from 0.8 to 1.9 N/m with the mesh and the thickness.", "The moments are sizes, for each element's outermost atoms, however deep those lie. Each is within a sphere whose radius is about 0.4 of its atom's shortest bond, so a change in that bond at the face changes the value by that alone.", "The cut leaves half of one plane on each side, and a face that ends in a whole plane can have very different values.", "The cut breaks 35.1 Np–Os (3.13 Å), 14.0 Os–Os (2.67 Å) and 7.0 Np–Np (3.27 Å) bonds per nm², for the two new faces together.", "The slab is bare and stoichiometric. A learned potential (PET-OMat) chose its cut and starting positions, from which r²SCAN relaxed it. A reconstruction may have been missed, and no other thickness was tried.", "The values leave out spin–orbit coupling.", "The remaining notes are on the crystal's structure and ground state.", "A real form can lie above another if it is made at high pressure or temperature. DFT can also misrank two forms, as r²SCAN puts rutile above anatase, and hcp Co above bcc.", "A partly filled 5f shell has several states in r²SCAN, and a calculation can end in one that is up to 0.1 eV per atom above the lowest, with another gap and another ranking of the magnetic orders. In our tests, r²SCAN's volumes for metals with moments on uranium, plutonium or americium ran from 6% too small to 15% too large.", "The ground state's moments on neptunium are the spins alone, without the orbital moments that spin–orbit coupling brings. The real moments on neptunium, and their order, may be quite different, and in many such metals they vanish.", "DFT can miss strong correlation in the 5f bands of neptunium, so the real states at the Fermi level may be quite different.", "r²SCAN can give a metal moments that are too large, or that the real one lacks, and can choose the wrong order."], "caution": "Some of these results are doubtful; see the notes after them.", "values": {"surface_energy_J_per_m2": 2.33, "work_function_eV": 3.65, "tensile_surface_stress_averaged_over_directions_N_per_m": 1.6, "outer_atoms_move_out_from_slab_middle_A": {"Np": -0.13}, "moment_within_spheres_of_topmost_atoms_μB": {"Np": 3.74, "Os": 0.42}, "their_moment_within_spheres_in_the_crystal_μB": {"Np": 3.43, "Os": 0.33}}, "structure": {"origin_choice": 2, "cell": {"a": 7.554}, "sites": [["Np", "8a", 0.125, 0.125, 0.125], ["Os", "16d", 0.5, 0.5, 0.5]], "relaxed_in": "r²SCAN", "starting_structure": "a measured one from the Crystallography Open Database", "slab": {"atoms": 36, "thickness_A": 11.3, "surface_cell": {"a": 7.55, "b": 7.55, "gamma": 90.0}}}, "ground_state": {"method": "r²SCAN", "program": "dft", "energy_above_hull_meV_per_atom": 14, "magnetic_order": "ferromagnetic"}, "notes_on_the_results": {"notes": ["The final run leaves forces of up to 0.23 eV/Å, so the slab isn't fully relaxed.", "The final run lies 0.03 J/m² below the end of the relaxation, so it may be in another state of its spins or orbitals, in which the atoms weren't relaxed.", "Another cut of this face gives 2.43 J/m², as the mean of its two sides.", "Another cut of this face gives 2.51 J/m².", "The remaining notes are on the crystal's structure and ground state.", "The crystal lies 14 meV per atom above another structure of this formula, one built by analogy with a form of CeOs₂, in space group P6_3/mmc."]}, "run_times": {"this_property": ["The learned potential PET-OMat, screening and relaxations of candidate slabs, 3 runs (at most 96 atoms): from 42 s (1 face) to 5.8 min (7 faces) on 16 vCPUs (AMD EPYC), summing to 7.6 min.", "r²SCAN relaxation in a fixed cell, with its SCF unconverged, 3 runs (spin-polarised, cell with vacuum): from 26 min (30 atoms, 28 k-points) to 7.3 h (60 atoms, 16 k-points, 3 steps) on 16 vCPUs (AMD EPYC), summing to 9.2 h.", "r²SCAN relaxation in a fixed cell, unfinished (30 atoms, 28 k-points, spin-polarised, cell with vacuum): 5.0 h on 32 vCPUs (AMD EPYC).", "r²SCAN relaxation in a fixed cell, out of memory (60 atoms, 16 k-points, spin-polarised, cell with vacuum): 6 s on 32 vCPUs (AMD EPYC).", "r²SCAN relaxation in a fixed cell, 6 runs (spin-polarised, cell with vacuum): from 3.9 min (18 atoms, 49 k-points, 5 steps) to 2.6 h (36 atoms, 28 k-points, 13 steps) on 16 vCPUs (AMD EPYC), summing to 6.3 h.", "r²SCAN single point, 6 runs (spin-polarised): from 2.3 min (18 atoms, 121 k-points, cell with vacuum) to 98 min (36 atoms, 64 k-points, cell with vacuum) on 16 vCPUs (AMD EPYC), summing to 2.4 h.", "r²SCAN single point, 2 runs (6 atoms, spin-polarised): 4.5 min (1,815 k-points) and 6.2 min (2,178 k-points) on 4 vCPUs (AMD EPYC).", "r²SCAN single point, 2 runs (spin-polarised, cell with vacuum): 19 min (18 atoms, 121 k-points) and 74 min (36 atoms, 66 k-points) on 32 vCPUs.", "r²SCAN single point, with its SCF unconverged (36 atoms, 66 k-points, spin-polarised, cell with vacuum): 76 min on 16 vCPUs (AMD EPYC).", "Together these used 519 vCPU-hours.", "These runs were for 8 cuts of its faces together."]}}